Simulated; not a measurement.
{"formula": "Y2Ni3PtAs4", "space_group": "P-4m2", "property": "band gap", "method": {"name": "HSE06, without phonons or spin–orbit coupling, but for the values that name the coupling", "program": "dft", "known_error": "In our tests HSE06 closed several narrow gaps, of up to 0.3 eV, and an optical one of 0.75 eV. A zero can also be false where the real crystal has a lower symmetry."}, "structure": {"cell": {"a": 4.209, "c": 9.374}, "sites": [["Y", "2g", 0, 0.5, 0.2539], ["Ni", "1a", 0, 0, 0], ["Ni", "2g", 0, 0.5, 0.6138], ["Pt", "1b", 0.5, 0.5, 0], ["As", "1c", 0.5, 0.5, 0.5], ["As", "1d", 0, 0, 0.5], ["As", "2g", 0, 0.5, 0.8589]], "relaxed_in": "r²SCAN", "starting_structure": "a calculated one from the Alexandria database"}, "values": {"band_gap_eV": 0.0, "band_gap_with_spin_orbit_eV": 0.0}, "ground_state": {"method": "r²SCAN", "program": "dft", "energy_above_hull_meV_per_atom": 92, "band_gap_eV": 0.0, "band_gap_with_spin_orbit_eV": 0.0, "magnetic_order": "none"}, "notes_on_the_results": {"notes": ["When HSE06 is made self-consistent with spin–orbit coupling, there is still no gap."]}, "run_times": {"this_property": ["HSE06 single point with band energies (10 atoms, 147 k-points, bands at 9 k-points): 45 s on 16 vCPUs (AMD EPYC).", "r²SCAN+SOC single point with band energies (10 atoms, 192 k-points, with a search for the band edges over many further k-points): 32 s on 16 vCPUs (AMD EPYC).", "HSE06+SOC single point with band energies (10 atoms, 147 k-points, bands at 3 k-points): 7.2 min on 32 vCPUs (Intel Xeon).", "Together these used 4.2 vCPU-hours."]}}